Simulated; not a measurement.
{"material": "amorphous Hf₃₁Al₂₉Ti₂₆Ta₁₄ oxide", "family": "amorphous high-κ oxides", "design": {"base": "Al", "second": "Ta", "second_percent": 14, "third": "Ti", "third_percent": 26, "fourth": "Hf", "fourth_percent": 31, "nitrogen": 0}, "nominal_atomic_percent": {"Al": 9.91, "Hf": 10.6, "O": 65.81, "Ta": 4.79, "Ti": 8.89}, "method": "The learned potential PET-MAD-S 1.6 cooled 6 melts of about 98 atoms (starting temperature 3900 to 4100 K) at 85 to 91 K/ps, with its pressure corrected to DFT's, to 45% of their starting temperature, and then to 300 K in a few ps. r²SCAN+rVV10 then relaxed each glass's atoms and volume at 0 K. Springs kept the hot anions from pairing. So fast a quench leaves more disorder than a real glass has, and the composition may really crystallise or unmix. VASP then calculated the cells in r²SCAN+rVV10 at one k-point, without spin. A cell counts as relaxed if no force is over 0.15 eV/Å. A learned potential proposes how the ions follow a strain or a field, and directions in which it slides are pinned. That can leave one cell's modulus a fifth too high. The moduli are Voigt's averages, an upper bound. Neighbours are counted within 1.32 times the cation's usual distance to its three nearest anions, and their means are over the cations. The mean bond length averages each kind of bond's median. The formation energy is from the elements' crystals and molecules, whose runs had their own cutoff and k-meshes, with no correction. The electrons' responses are plain r²SCAN's. The spectrum is of independent electrons on a finer mesh, with the empty bands raised by HSE06's shift. Tauc's line is fitted where α is 30,000 to 200,000 per cm, and no gap is given where it ends well below the cells' lowest transitions. The index is at 633 nm, from ε∞ in a finite field, with that spectrum's dispersion.", "check_against_measurements": {"summary": "Against measurements on dense films and bulk glasses of oxides and oxynitrides, this method's mean error, and its root-mean-square error in a change, were: density 1% low and 5% (45 cases); Young's modulus 18% low and 21% (29 cases); index 1% high and 3% (34 cases); dielectric constant κ 3% low and 37% (76 cases); Tauc gap 13% low and 23% (31 cases, and 1 with no value). Over amorphous materials of all sorts, they were 1% high and 2% for 50 bond lengths, and 1% high and 13% for 53 coordination numbers. No formation energy or thermal conductivity was compared.", "properties": {"density": {"bar": "met", "least_change_taken_as_resolved": "12%"}, "Young's modulus": {"bar": "missed, with an error in a change of 21% (23% among films), against a bar of 11% and 64% for predicting no change", "least_change_taken_as_resolved": "26%"}, "refractive index": {"bar": "missed, with an error in a change of 4.1% among films, against a bar of 3.5% and 19% for predicting no change", "least_change_taken_as_resolved": "7%"}, "dielectric constant κ": {"bar": "missed, with an error in a change of 37% (45% among films), against a bar of 15% and 90% for predicting no change", "least_change_taken_as_resolved": "57%"}, "Tauc gap": {"bar": "missed, with an error in a change of 23%, against a bar of 9% and 39% for predicting no change", "least_change_taken_as_resolved": "26%"}, "mean bond length": {"bar": "missed, with an error in a change of 2.7% among films, against a bar of 2% and 22% for predicting no change", "least_change_taken_as_resolved": "4%"}, "mean coordination number": {"bar": "missed, with an error in a change of 13% (15% among films), against a bar of 10% and 69% for predicting no change", "least_change_taken_as_resolved": "17%"}}}, "density_g_per_cm3": {"mean": 6.377, "standard_error": 0.072, "cells": 6}, "youngs_modulus_gpa": {"mean": 144.681, "standard_error": 3.786, "cells": 6}, "refractive_index": {"mean": 2.089, "standard_error": 0.007, "cells": 4}, "static_dielectric_constant": {"mean": 17.685, "standard_error": 0.411, "cells": 4}, "tauc_gap_ev": {"mean": 4.364, "standard_error": 0.078, "cells": 4}, "mean_coordination": {"mean": 5.644, "standard_error": 0.065, "cells": 6}, "mean_bond_length_angstrom": {"mean": 1.974, "standard_error": 0.005, "cells": 6}, "formation_energy_ev_per_atom": {"mean": -3.367, "standard_error": 0.005, "cells": 6}, "reuss_lower_bound_on_youngs_modulus_gpa": 136.471, "neighbours": {"Al": {"O": {"number": 4.707, "median_distance_angstrom": 1.809}}, "Hf": {"O": {"number": 6.54, "median_distance_angstrom": 2.116}}, "O": {"Al": {"number": 0.702, "median_distance_angstrom": 1.809}, "Hf": {"number": 1.059, "median_distance_angstrom": 2.116}, "Ta": {"number": 0.424, "median_distance_angstrom": 1.987}, "Ti": {"number": 0.746, "median_distance_angstrom": 1.922}}, "Ta": {"O": {"number": 5.893, "median_distance_angstrom": 1.987}}, "Ti": {"O": {"number": 5.472, "median_distance_angstrom": 1.922}}}, "spectrum": {"note": "Near and below the gap it includes the defect states that so fast a quench leaves.", "photon_energy_ev": [3.4, 3.9, 4.4, 4.9, 5.4, 5.9, 6.4, 6.9, 7.4], "epsilon_2": [0.0, 0.003, 0.067, 0.515, 1.68, 2.78, 3.257, 3.68, 4.208]}, "notes_on_the_results": {"remarks": ["HSE06's highest filled and lowest empty levels at Γ, which may be a defect's, lie 4.57, 4.25, 3.75, 4.34 eV apart in the cells. It puts the six levels on each side of the gap 1.24 eV further apart, on average, than r²SCAN does.", "Tauc's line is fitted to the cells' mean r²SCAN spectrum of independent electrons, raised by that much, where α is 30,000 to 200,000 cm⁻¹. α first reaches 10,000 cm⁻¹ at 4.55 eV and 100,000 cm⁻¹ at 5.15 eV.", "The cells' own indices are 2.076, 2.078, 2.108, 2.091, and those cells' mean density is 6.393 g/cm³."]}, "run_times": ["melt and quench on the learned potential PET-MAD-S 1.6 (with VASP's single points, to correct its pressure), 6 runs (97 to 102 atoms): 4,539 to 9,510 s each on 4 vCPUs (AMD EPYC).", "r²SCAN+rVV10 relaxation in VASP, 6 runs (97 to 102 atoms): 413 to 7,412 s each on 16 vCPUs (AMD EPYC, Intel Xeon).", "r²SCAN response to a field in VASP, 4 runs (97 to 102 atoms): 606 to 1,368 s each on 16 vCPUs (AMD EPYC, Intel Xeon).", "r²SCAN+rVV10 force constants in VASP, 4 runs (97 to 102 atoms): 380 to 541 s each on 16 vCPUs (AMD EPYC).", "r²SCAN+rVV10 elastic constants in VASP, 6 runs (97 to 102 atoms): 686 to 1,830 s each on 16 vCPUs (AMD EPYC, Intel Xeon).", "HSE06 levels in VASP, 4 runs (97 to 102 atoms): 110 to 207 s each on 16 vCPUs (AMD EPYC, Intel Xeon).", "r²SCAN optical spectrum in VASP, 4 runs (97 to 102 atoms): 410 to 881 s each on 16 vCPUs (AMD EPYC)."]}